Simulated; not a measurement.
{"formula": "FeNi6Pd", "space_group": "P4/mmm", "property": "orbital make-up of the electronic states", "method": {"name": "r²SCAN, with Löwdin's projections of the states", "program": "our DFT code", "known_error": "In our tests on 61 crystals, our DFT code and VASP agreed within 0.05 eV on a centre and 1 point on a share nine times in ten, but another choice of orbitals often changes a share by 10 to 60% of itself, and typically moves a centre by 0.1 eV, or by 0.3 for an early metal's d and 0.7 for a metal's p."}, "notes": ["Our DFT code projects the states on free atoms' orbitals, made orthogonal by Löwdin's method, and our own script averages over energy, so counts and shares are approximate.", "A shell's centre is the mean energy of the middle 80% of its filled states, over all its element's atoms, and its marks are the means around their 10% and 90% points. Its count includes its share of the bonds, so a formally empty shell has one too.", "Energies are from the Fermi level, and states are counted down to −12 eV. A shell may have gaps between its marks, so its centre is a mean and needn't be a level. Weight in a distant band can pull a mark far out, and the centre too.", "Densities of states are of both spins, and are converged to about 5%, except beside narrow peaks and in dips. Those at the Fermi level are averaged over about 0.1 eV, so beside a steep edge they take in its tail.", "The rest of the states lies in shells that aren't named, such as most elements' outer s, or in no orbital, as between the atoms. Most metals' empty p shells aren't projected on, so their neighbours' counts and shares take in part of that weight.", "The remaining notes are on the crystal's structure and ground state.", "r²SCAN puts the magnetic metals Cr, Fe and Co too low in energy beside many of their compounds, so one that has been made can seem unstable, most of all where that element is among its competing phases.", "r²SCAN can give a metal moments that are too large, or that the real one lacks, and can choose the wrong order."], "structure": {"cell": {"a": 3.566, "c": 7.092}, "sites": [["Fe", "1a", 0, 0, 0], ["Ni", "1c", 0.5, 0.5, 0], ["Ni", "1d", 0.5, 0.5, 0.5], ["Ni", "4i", 0, 0.5, 0.2398], ["Pd", "1b", 0, 0, 0.5]], "relaxed_in": "r²SCAN", "starting_structure": "a calculated one from the Alexandria database"}, "values": {"filled_shells": {"Fe 3d": {"electrons_per_atom": 6.6, "centre_eV": -3.56, "lower_mark_eV": -5.3, "upper_mark_eV": -1.2}, "Ni 3d": {"electrons_per_atom": 8.8, "centre_eV": -2.22, "lower_mark_eV": -4.3, "upper_mark_eV": -0.8}, "Pd 4d": {"electrons_per_atom": 9.4, "centre_eV": -3.58, "lower_mark_eV": -5.4, "upper_mark_eV": -0.9}}, "states_at_the_fermi_level_per_eV_per_atom": 0.81, "mean_states_per_eV_per_atom_in_ranges_from_the_fermi_level": {"−1.5 to 0 eV": 1.71, "−0.3 to 0 eV": 0.94, "0 to 0.3 eV": 0.88, "0 to 1.5 eV": 0.77}, "shares_at_the_fermi_level_percent": {"Ni 3d": 76, "Pd 4d": 8, "Fe 3d": 4, "the rest": 12}, "states_at_the_fermi_level_per_eV_per_atom_of_its_element": {"Fe 3d": 0.26, "Ni 3d": 0.82, "Pd 4d": 0.54}}, "ground_state": {"method": "r²SCAN", "program": "our DFT code", "energy_above_hull_meV_per_atom": 36, "magnetic_order": "ferromagnetic"}, "notes_on_the_results": {"notes": ["Within 1.5 eV of the Fermi level the density of states, per eV and atom and averaged over about 0.1 eV, is highest (2.87) at −1.30 eV. Within 1.5 eV of the Fermi level it is lowest (0.50) at +1.40 eV."]}, "run_times": {"this_property": ["Our DFT code, r²SCAN single point with density of states (8 atoms, 500 k-points, 3,240-point k-mesh for the density of states, spin-polarised): 31 s on 16 vCPUs (AMD EPYC)."]}}